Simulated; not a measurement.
{"formula": "ZrTaCo2Ir2Zn2", "space_group": "P-4m2", "property": "magnetic ground state among collinear orders", "method": {"name": "r²SCAN", "program": "dft", "known_error": "On metals of V to Ni other than oxides and halides in our tests, it told rightly whether a magnet has a net moment or is an antiferromagnet in 82 of 96, made strong magnets' net moments 14% too large on average, and gave moments to 13 of 22 that have no magnetic order. Its competing phases and elements may have used any of our builds. Put on one zero, their energies agreed within 0.13 meV per atom in nine of ten, but about one magnetic run in fifty ended in another state."}, "notes": ["The moments are spins alone, and a site's is that within a sphere whose radius is about 0.4 of its atom's shortest bond.", "The values with spin–orbit coupling rest on a further run, with no atom moved and the spins started along c. All the others leave it out.", "r²SCAN puts the magnetic metals Cr, Fe and Co too low in energy beside many of their compounds, so one that has been made can seem unstable, most of all where that element is among its competing phases.", "Plain r²SCAN's moments in the antiferromagnetic metals that we tested were about right where the measured ones are large, but 1 to 2 μB too high where those are about 2 μB or less. Plain r²SCAN also gives moments, small or large, to many metals that have no magnetic order."], "caution": "Some of these results are doubtful; see the notes after them.", "values": {"magnetic_order": "antiferromagnetic", "kind_of_order_is_decided_in_this_method": true, "net_moment_μB_per_formula_unit": 0.0, "site_moments_μB": {"Co": [1.39, -1.39], "Ir": [0.13, -0.13]}, "with_spin_orbit": {"sizes_of_spin_moments_μB": {"Co": 1.38}}, "without_it_on_the_same_k_points": {"sizes_of_spin_moments_μB": {"Co": 1.38}}, "list_of_orders": [{"order": "the ground state's order (spins opposed in all of the Co–Co pairs at 4.27 Å, all at 4.44 Å and none at 6.20 Å)", "energy_meV_per_magnetic_atom": -57}, {"order": "spins opposed in half of the Co–Co pairs at 4.27 Å, half at 4.44 Å and none at 6.20 Å", "energy_meV_per_magnetic_atom": -56}, {"order": "spins opposed in half of the Co–Co pairs at 4.27 Å, half at 4.44 Å and all at 6.20 Å", "energy_meV_per_magnetic_atom": -9.9}, {"order": "parallel spins", "energy_meV_per_magnetic_atom": 0}]}, "structure": {"cell": {"a": 4.346, "c": 6.149}, "sites": [["Zr", "1a", 0, 0, 0], ["Ta", "1c", 0.5, 0.5, 0.5], ["Co", "2g", 0, 0.5, 0.2597], ["Ir", "2g", 0, 0.5, 0.7391], ["Zn", "1b", 0.5, 0.5, 0], ["Zn", "1d", 0, 0, 0.5]], "relaxed_in": "r²SCAN", "starting_structure": "a calculated one from the Open Quantum Materials Database"}, "ground_state": {"method": "r²SCAN", "program": "dft", "energy_above_hull_meV_per_atom": 38}, "notes_on_the_results": {"notes": ["By their coarse meshes of k-points, the list's energies can be several meV off.", "Spins are opposed in all of the Co–Co pairs at 4.26 Å and in none at 4.35 Å. The spins form alternating (001) layers, 3.0 to 3.2 Å apart.", "This is the lowest state found from nine collinear starts. The list's distances and energies, per Co, are from rougher runs with fewer k-points, on the structure relaxed from parallel spins. With the two compared states relaxed and with the full k-points, this state lies 62 meV per Co below parallel spins. The list leaves out further states, from +12.8 up."]}}